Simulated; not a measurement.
{"formula": "C9H12N2O", "space_group": "P2_1", "property": "effective masses", "method": {"name": "r²SCAN+rVV10 without spin–orbit coupling or phonons, as the bare bands' conductivity masses, averaged over each edge's carriers at 300 K", "program": "The DFT code and BoltzTraP2 26.3.1"}, "notes": ["A carrier's mass is the harmonic mean over directions.", "The distance to the next band is the least at one k-point, among the states within 0.1 eV of the edge.", "Values are capped at 50 mₑ. A heavier mass is only rough, and the interpolation's noise can make it far too light.", "Coordinates of k are in the reciprocal axes of the conventional cell.", "The remaining notes are on the crystal's structure and ground state.", "In a crystal of molecules, the gap in r²SCAN+rVV10 was typically 35 to 45% narrower than by G₀W₀ in our tests."], "structure": {"cell": {"a": 9.571, "b": 4.938, "c": 9.612, "beta": 119.17}, "sites": [["C", "2a", 0.0351, 0.0094, 0.2536], ["C", "2a", 0.096, 1, 0.4169], ["C", "2a", 0.0995, 0.8391, 0.1836], ["C", "2a", 0.2187, 0.82, 0.5117], ["C", "2a", 0.2235, 0.6613, 0.2735], ["C", "2a", 0.2734, 0.7974, 0.6849], ["C", "2a", 0.2833, 0.6475, 0.4398], ["C", "2a", 0.2965, 0.4862, 0.1988], ["C", "2a", 0.3084, 0.0268, 0.926], ["H", "2a", 0.0622, 0.6461, 0.8179], ["H", "2a", 0.0448, 0.128, 0.4721], ["H", "2a", 0.0525, 0.8452, 0.0553], ["H", "2a", 0.2438, 0.205, 0.7049], ["H", "2a", 0.2381, 0.5172, 0.0705], ["H", "2a", 0.2024, 1.055, 0.9396], ["H", "2a", 0.2872, 0.2708, 0.2204], ["H", "2a", 0.3905, 0.1938, 0.9852], ["H", "2a", 0.4244, 0.529, 0.2475], ["H", "2a", 0.3665, 0.837, 0.9813], ["H", "2a", 0.4292, 0.3202, 0.4755], ["H", "2a", 0.4262, 0.4422, 0.6397], ["O", "2a", 0.3222, 0.5782, 0.7573], ["N", "2a", 0.2648, 0.0217, 0.7592], ["N", "2a", 0.4119, 0.4821, 0.5302]], "relaxed_in": "r²SCAN+rVV10", "starting_structure": "a measured one from the Crystallography Open Database"}, "values": {"electron_mass_mₑ": 3.3, "electron_masses_by_direction_mₑ": {"along c": 1.8, "along b": 2.7, "normal to the bc plane": "over 50"}, "electron_density_of_states_mass_mₑ": 6.8, "effective_density_of_conduction_states_at_300_K_per_cm3": 4.5e+20, "conduction_bottom_at": "near k = (0.07, 0.4, −0.51)", "distance_to_the_next_conduction_band_eV": 0.0, "hole_mass_mₑ": 7.6, "hole_masses_by_direction_mₑ": {"along b": 2.6, "at 4° from [10−1]": "over 50", "at 4° from [101]": "over 50"}, "hole_density_of_states_mass_mₑ": 16, "effective_density_of_valence_states_at_300_K_per_cm3": 1.6e+21, "valence_top_at": "near k = (0.01, 0.35, −0.06)", "distance_to_the_next_valence_band_eV": 0.0}, "ground_state": {"method": "r²SCAN+rVV10", "program": "dft", "energy_above_hull_meV_per_atom": 115, "magnetic_order": "none"}, "notes_on_the_results": {"notes": ["Electrons, whose edge lies at a point near k = (0.07, 0.4, −0.51): 1.84 mₑ along c, 2.71 along b and 120 normal to the bc plane, with a harmonic mean of 3.26. Their density-of-states mass, with all bands and valleys, is 6.81 mₑ. At the edge's own wavevector, the next band lies 0.06 eV higher. Among the states within 0.1 eV of the edge, that vertical distance falls to zero.", "The valence band comes within 0.02 eV of its top at a point near k = (0.07, 0.4, −0.51) too.", "Holes, whose edge lies at a point near k = (0.01, 0.35, −0.06): 2.58 mₑ along b, 230 at 4° from [10−1] and 330 at 4° from [101], with a harmonic mean of 7.59. Their band comes within 0.02 eV of that edge at a point near k = (0.07, 0.4, −0.51), where the gap counts as direct. Their density-of-states mass, with all bands and valleys, is 15.9 mₑ. At the edge's own wavevector, the next band lies 0.31 eV lower. Among the states within 0.1 eV of the edge, that vertical distance falls to zero.", "The remaining notes are on the crystal's structure and ground state.", "Its volume ends 7% smaller than in the measured structure from which it began. The calculation leaves out thermal and zero-point expansion."], "on_the_method": {"known_error": "We have no test on crystals of molecules or on bands as narrow as its electrons' and holes', whose masses depend strongly on the functional, and whose real carriers often hop as small polarons."}}, "run_times": {"this_property": ["r²SCAN+rVV10 single point with band energies, 7 runs (48 atoms, 24 k-points): from 16 s (bands at 1 k-point) to 53 s (bands at 320 k-points) on 16 vCPUs, summing to 3.8 min.", "BoltzTraP2, band interpolation and Boltzmann transport (48 atoms, 4 bands, 802 irreducible k-points): 25 s on 4 vCPUs (Intel Xeon).", "Together these used 62 vCPU-minutes."]}}